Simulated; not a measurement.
{"material": "amorphous In₈₂Sn₁₈ oxide", "family": "amorphous oxide semiconductors", "design": {"base": "In", "second": "Sn", "second_percent": 18, "third": null, "third_percent": 0, "fourth": null, "fourth_percent": 0}, "nominal_atomic_percent": {"In": 31.66, "O": 61.39, "Sn": 6.95}, "method": "One cell of this glass, which learned potentials quenched from the melt and DFT then relaxed. One cell's values scatter about the glass's. Springs kept the hot anions from pairing. So fast a quench leaves more disorder than a real glass has, and the composition may really crystallise or unmix. VASP then calculated the cells in r²SCAN+rVV10 at one k-point, without spin. A cell counts as relaxed if no force is over 0.15 eV/Å. A learned potential proposes how the ions follow a strain or a field, and directions in which it slides are pinned. That can leave one cell's modulus a fifth too high. The moduli are Voigt's averages, an upper bound. Neighbours are counted within 1.32 times the cation's usual distance to its three nearest anions, and their means are over the cations. The mean bond length averages each kind of bond's median. The formation energy is from the elements' crystals and molecules, whose runs had their own cutoff and k-meshes, with no correction. The electrons' responses are plain r²SCAN's. ε∞ is from our DFT code, by perturbation theory on a 3×3×3 mesh, with the cells as VASP had relaxed them. The ions' part of κ is VASP's, with Born charges from a finite field at one k-point. The spectrum is VASP's, of independent electrons on a 3×3×3 mesh, with the empty bands raised by HSE06's shift. Tauc's line is fitted where α is 30,000 to 200,000 per cm, and no gap is given where it ends well below the cells' lowest transitions. The index is at 633 nm, from our DFT code's ε∞, with that spectrum's dispersion.", "check_against_measurements": {"summary": "Against measurements on dense films and bulk glasses of oxides and oxynitrides, this method's mean error, and its root-mean-square error in a change, were: density 1% low and 5% (45 cases); Young's modulus 18% low and 21% (29 cases); index 1% high and 3% (34 cases); dielectric constant κ 3% low and 37% (76 cases); Tauc gap 13% low and 23% (31 cases, and 1 with no value). Over amorphous materials of all sorts, they were 1% high and 2% for 50 bond lengths, and 1% high and 13% for 53 coordination numbers. No formation energy or thermal conductivity was compared. Those cases had ε∞ from VASP's finite field at one k-point, so the index and κ with our DFT code's ε∞ haven't been compared with measurements.", "properties": {"density": {"bar": "met", "least_change_taken_as_resolved": "12%"}, "Young's modulus": {"bar": "missed, with an error in a change of 21% (23% among films), against a bar of 11% and 64% for predicting no change", "least_change_taken_as_resolved": "26%"}, "refractive index": {"bar": "missed, with an error in a change of 4.1% among films, against a bar of 3.5% and 19% for predicting no change", "least_change_taken_as_resolved": "7%"}, "dielectric constant κ": {"bar": "missed, with an error in a change of 37% (45% among films), against a bar of 15% and 90% for predicting no change", "least_change_taken_as_resolved": "57%"}, "mean bond length": {"bar": "missed, with an error in a change of 2.7% among films, against a bar of 2% and 22% for predicting no change", "least_change_taken_as_resolved": "4%"}, "mean coordination number": {"bar": "missed, with an error in a change of 13% (15% among films), against a bar of 10% and 69% for predicting no change", "least_change_taken_as_resolved": "17%"}}}, "atoms_in_the_cell": {"In": 32, "O": 62, "Sn": 7}, "density_g_per_cm3": 6.767, "youngs_modulus_gpa": 103.066, "mean_coordination": 5.615, "mean_bond_length_angstrom": 2.138, "formation_energy_ev_per_atom": -1.782, "static_dielectric_constant": 14.79, "refractive_index": 2.184, "bulk_modulus_gpa": 102.806, "shear_modulus_gpa": 38.662, "electronic_dielectric_constant": 4.444, "hse06_gap_between_levels_at_gamma_ev": 2.023, "failures": [], "structure_from_the_learned_potential": {"cubic_cell_side_angstrom": 11.069, "positions_angstrom": {"In": [[7.195, 1.818, 10.137], [4.17, 4.77, 5.892], [7.355, 5.186, 4.505], [9.011, 9.561, 10.398], [4.013, 9.454, 2.668], [5.562, 1.653, 6.41], [2.16, 4.147, 8.989], [8.166, 7.493, 8.136], [1.849, 7.396, 4.887], [7.589, 8.117, 2.171], [5.626, 9.982, 8.312], [0.425, 0.215, 4.85], [0.445, 8.929, 8.237], [9.842, 3.406, 8.789], [2.427, 1.2, 8.143], [7.746, 4.651, 0.697], [10.309, 6.179, 10.821], [6.543, 4.795, 8.236], [6.778, 10.801, 4.343], [10.44, 6.205, 2.996], [2.56, 9.917, 10.662], [9.925, 5.571, 6.276], [5.975, 10.621, 0.473], [8.776, 0.002, 7.533], [5.906, 2.698, 2.878], [2.09, 3.87, 2.566], [3.925, 2.102, 0.485], [9.046, 0.099, 2.122], [0.43, 9.21, 1.96], [3.314, 7.44, 8.436], [0.365, 1.605, 0.3], [3.282, 9.928, 6.018]], "O": [[8.455, 1.912, 8.423], [0.544, 2.408, 9.44], [9.705, 7.704, 9.609], [3.897, 6.675, 4.711], [6.156, 10.019, 2.426], [2.449, 9.358, 4.103], [10.98, 10.92, 2.982], [5.432, 4.467, 4.052], [0.694, 5.584, 5.108], [2.744, 3.772, 4.566], [6.414, 6.959, 3.62], [4.491, 8.871, 9.852], [6.439, 6.69, 9.134], [5.981, 1.778, 0.993], [5.389, 1.371, 4.362], [9.83, 2.014, 1.573], [8.308, 9.414, 3.751], [9.015, 6.562, 4.552], [5.697, 0.474, 9.679], [7.652, 9.533, 8.654], [8.921, 3.953, 5.104], [1.677, 7.95, 9.748], [5.38, 3.496, 7.118], [4.296, 0.265, 7.269], [6.989, 0.147, 6.454], [8.581, 5.288, 7.883], [2.366, 8.663, 1.306], [2.673, 5.881, 2.237], [8.819, 6.369, 1.531], [2.432, 3.016, 7.143], [11.064, 8.077, 3.921], [4.694, 8.447, 7.13], [3.791, 6.279, 10.343], [5.067, 9.477, 4.733], [8.1, 0.229, 0.162], [10.119, 7.66, 6.909], [6.136, 5.867, 6.261], [0.007, 2.304, 4.749], [3.326, 2.496, 9.639], [4.674, 7.695, 1.695], [2.117, 10.358, 8.717], [0.636, 10.618, 0.276], [1.998, 2.244, 1.359], [4.231, 3.724, 1.921], [1.959, 8.313, 6.805], [10.994, 4.245, 2.741], [3.14, 5.54, 7.614], [9.463, 4.328, 10.619], [3.874, 10.943, 0.943], [6.756, 3.802, 10.063], [7.758, 3.849, 2.65], [6.056, 5.765, 1.043], [6.962, 8.614, 0.204], [9.979, 10.313, 5.951], [0.343, 7.067, 1.286], [7.54, 8.254, 6.195], [10.222, 10.409, 8.866], [1.203, 5.271, 10.492], [8.214, 1.277, 3.638], [1.883, 0.411, 6.163], [9.409, 9.205, 1.362], [0.063, 4.241, 7.369]], "Sn": [[4.722, 5.85, 2.633], [5.482, 7.292, 10.836], [9.368, 8.525, 5.19], [2.2, 6.78, 0.425], [9.528, 2.908, 3.417], [1.155, 3.621, 5.748], [5.691, 7.697, 5.477]]}}, "structure_relaxed_by_dft": {"cubic_cell_side_angstrom": 11.049, "positions_angstrom": {"In": [[7.202, 1.825, 10.123], [4.159, 4.75, 5.882], [7.345, 5.172, 4.508], [9.017, 9.551, 10.378], [3.999, 9.45, 2.663], [5.525, 1.64, 6.415], [2.16, 4.148, 8.959], [8.153, 7.483, 8.122], [1.848, 7.381, 4.865], [7.578, 8.089, 2.168], [5.623, 9.967, 8.297], [0.433, 0.192, 4.829], [0.438, 8.907, 8.223], [9.829, 3.404, 8.763], [2.391, 1.203, 8.134], [7.729, 4.628, 0.706], [10.283, 6.157, 10.797], [6.532, 4.792, 8.225], [6.759, 10.781, 4.342], [10.423, 6.186, 2.991], [2.551, 9.906, 10.645], [9.922, 5.566, 6.27], [5.965, 10.597, 0.463], [8.757, 0.009, 7.512], [5.893, 2.682, 2.883], [2.081, 3.855, 2.543], [3.926, 2.099, 0.474], [9.015, 0.095, 2.121], [0.423, 9.19, 1.955], [3.308, 7.431, 8.417], [0.344, 1.595, 0.283], [3.264, 9.914, 6.022]], "O": [[8.442, 1.917, 8.393], [0.545, 2.383, 9.393], [9.71, 7.693, 9.582], [3.889, 6.663, 4.694], [6.142, 10.012, 2.423], [2.425, 9.364, 4.097], [10.951, 10.91, 2.962], [5.423, 4.445, 4.059], [0.699, 5.577, 5.089], [2.74, 3.765, 4.539], [6.402, 6.944, 3.619], [4.487, 8.87, 9.853], [6.432, 6.681, 9.128], [5.985, 1.779, 0.992], [5.357, 1.362, 4.366], [9.796, 2.014, 1.566], [8.289, 9.4, 3.742], [8.997, 6.551, 4.542], [5.702, 0.489, 9.652], [7.649, 9.515, 8.645], [8.92, 3.942, 5.112], [1.673, 7.926, 9.733], [5.4, 3.497, 7.089], [4.27, 0.262, 7.274], [6.962, 0.145, 6.452], [8.576, 5.276, 7.88], [2.361, 8.652, 1.309], [2.658, 5.877, 2.237], [8.801, 6.343, 1.524], [2.458, 3.016, 7.107], [11.043, 8.071, 3.913], [4.687, 8.43, 7.121], [3.787, 6.266, 10.33], [5.046, 9.465, 4.725], [8.097, 0.234, 0.155], [10.106, 7.647, 6.894], [6.132, 5.866, 6.262], [0.003, 2.28, 4.746], [3.324, 2.497, 9.611], [4.665, 7.687, 1.701], [2.113, 10.324, 8.694], [0.618, 10.584, 0.265], [1.987, 2.231, 1.33], [4.22, 3.724, 1.908], [1.947, 8.292, 6.786], [10.975, 4.226, 2.74], [3.151, 5.533, 7.603], [9.45, 4.294, 10.605], [3.864, 10.938, 0.946], [6.737, 3.802, 10.049], [7.748, 3.848, 2.664], [6.045, 5.754, 1.05], [6.959, 8.595, 0.205], [9.956, 10.295, 5.934], [0.338, 7.049, 1.283], [7.523, 8.254, 6.185], [10.211, 10.405, 8.838], [1.2, 5.247, 10.475], [8.186, 1.279, 3.646], [1.863, 0.418, 6.167], [9.388, 9.174, 1.361], [0.091, 4.245, 7.364]], "Sn": [[4.708, 5.835, 2.638], [5.476, 7.281, 10.825], [9.349, 8.511, 5.179], [2.191, 6.769, 0.425], [9.511, 2.894, 3.416], [1.154, 3.606, 5.724], [5.678, 7.688, 5.467]]}}, "run_times": ["r²SCAN response to a field in our DFT code, 4 runs (101 atoms): 29 to 46 s each on one H100."]}